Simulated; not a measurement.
{"formula": "Ce3RuSn6", "space_group": "Cmcm", "property": "magnetic ground state among collinear orders", "method": {"name": "r²SCAN", "program": "dft", "known_error": "On compounds of Ce, Yb and the actinides in our tests, it told rightly whether a magnet has a net moment or is an antiferromagnet in 29 of 41, and gave moments to 30 of 43 that have no magnetic order. Its competing phases and elements may have used any of our builds. Put on one zero, their energies agreed within 0.13 meV per atom in nine of ten, but about one magnetic run in fifty ended in another state."}, "notes": ["The moments are spins alone, and a site's is that within a sphere whose radius is about 0.4 of its atom's shortest bond.", "A label such as Ce1 counts that element's sites, in the structure's order.", "The values with spin–orbit coupling rest on a further run, with no atom moved and the spins started along c. All the others leave it out. A small change in Ce's spin doesn't show that the coupling matters little.", "r²SCAN leaves the 4f electron of trivalent Ce at the Fermi level, which can make an insulator a metal. A partly filled 4f shell has several states in r²SCAN, and a calculation can end in one that is up to 0.1 eV per atom above the lowest.", "r²SCAN can give a metal moments that are too large, or that the real one lacks, and can choose the wrong order.", "The moment on Ce is the spin alone, without the orbital moment, which opposes the spin and is usually larger."], "caution": "Some of these results are doubtful; see the notes after them.", "structure": {"cell": {"a": 4.705, "b": 16.986, "c": 13.388}, "sites": [["Ce", "4c", 0, 0.1026, 0.25], ["Ce", "8f", 0, 0.1022, 0.594], ["Ru", "4c", 0, 0.3024, 0.25], ["Sn", "4c", 0, 0.4577, 0.25], ["Sn", "4c", 0, 0.7336, 0.25], ["Sn", "8f", 0, 0.2452, 0.0681], ["Sn", "8f", 0, 0.4331, 0.5776]], "relaxed_in": "r²SCAN", "starting_structure": "a calculated one from the Materials Project"}, "values": {"magnetic_order": "antiferromagnetic", "kind_of_order_is_decided_in_this_method": false, "net_moment_μB_per_formula_unit": 0.0, "site_moments_μB": {"Ce1": [0.96, -0.96], "Ce2": [1.02, -1.02]}, "with_spin_orbit": {"sizes_of_spin_moments_μB": {"Ce": 0.98}}, "without_it_on_the_same_k_points": {"sizes_of_spin_moments_μB": {"Ce": 1.0}}}, "ground_state": {"method": "r²SCAN", "program": "dft", "energy_above_hull_meV_per_atom": 0}, "notes_on_the_results": {"notes": ["By their coarse meshes of k-points, the list's energies can be several meV off.", "The magnetic order is undecided, since the lowest states are too close to rank with confidence. One of them has a net moment of 1.2 μB per formula unit, and the values are for another. Spins are opposed in all of the Ce1–Ce2 pairs at 4.06 Å and in none of the Ce2–Ce2 pairs at 4.18 Å.", "This is the lowest state found from 21 collinear starts. The list's distances and energies, per Ce, are from rougher runs with fewer k-points, on the structure relaxed from parallel spins. With the full k-points, and relaxed only where that promised a gain, this state lies 13.1 meV per Ce below parallel spins. Relaxing this order promised next to no gain, so its structure is the one to which the parallel start relaxed. The list leaves out further states, from −12.2 up."]}}